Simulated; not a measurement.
{"formula": "Fe7Ge3", "space_group": "C2/m", "property": "magnetic ground state among collinear orders", "method": {"name": "r²SCAN", "program": "dft", "known_error": "On metals of V to Ni other than oxides and halides in our tests, it told rightly whether a magnet has a net moment or is an antiferromagnet in 82 of 96, made strong magnets' net moments 14% too large on average, and gave moments to 13 of 22 that have no magnetic order. Its competing phases and elements may have used one too. Put on one zero, their energies agreed within 0.13 meV per atom in nine of ten, but about one magnetic run in fifty ended in another state."}, "notes": ["The moments are spins alone, and a site's is that within a sphere whose radius is about 0.4 of its atom's shortest bond.", "A label such as Fe1 counts that element's sites, in the structure's order.", "Moments that are too large can reverse the polarisation's sign, as they do in iron.", "r²SCAN puts the magnetic metals Cr, Fe and Co too low in energy beside many of their compounds, so one that has been made can seem unstable, most of all where that element is among its competing phases.", "In our tests r²SCAN made most magnetic metals' net moments too large, a few by over half. A weak moment can be several times too large, and even a large one may not be real."], "caution": "Some of these results are doubtful; see the notes after them.", "structure": {"cell": {"a": 13.385, "b": 3.663, "c": 5.261, "beta": 103.15}, "sites": [["Fe", "2a", 0, 0, 0], ["Fe", "4i", 0.1992, 0, 0.6162], ["Fe", "4i", 0.4031, 0, 0.69], ["Fe", "4i", 0.3974, 0, 0.1846], ["Ge", "2c", 0, 0, 0.5], ["Ge", "4i", 0.1944, 0, 0.1306]], "relaxed_in": "r²SCAN", "starting_structure": "a calculated one from the Alexandria database"}, "values": {"magnetic_order": "ferromagnetic", "kind_of_order_is_decided_in_this_method": true, "net_moment_μB_per_formula_unit": 18.44, "magnetisation_T": 1.71, "site_moments_μB": {"Fe1": 2.8, "Fe2": 2.72, "Fe4": 2.79, "Fe3": 2.71, "Ge1": -0.09, "Ge2": -0.08}, "spin_polarisation_at_fermi_level_percent": -29, "list_of_orders": [{"order": "parallel spins", "energy_meV_per_magnetic_atom": 0}, {"order": "spins opposed in none of the Fe1–Fe3 pairs at 2.59 Å, none of the Fe2–Fe4 pairs at 2.59 Å, none of the Fe3–Fe4 pairs at 2.60 Å, none of the Fe2–Fe3 pairs at 2.61 Å and all at 2.67 Å", "energy_meV_per_magnetic_atom": 45}, {"order": "spins opposed in none of the Fe1–Fe3 pairs at 2.59 Å, all of the Fe2–Fe4 pairs at 2.59 Å, none of the Fe3–Fe4 pairs at 2.60 Å, none of the Fe2–Fe3 pairs at 2.61 Å and none at 2.67 Å", "energy_meV_per_magnetic_atom": 85}, {"order": "spins opposed in all of the Fe1–Fe3 pairs at 2.59 Å, none of the Fe2–Fe4 pairs at 2.59 Å, none of the Fe3–Fe4 pairs at 2.60 Å, none of the Fe2–Fe3 pairs at 2.61 Å and none at 2.67 Å", "energy_meV_per_magnetic_atom": 116}]}, "ground_state": {"method": "r²SCAN", "program": "dft", "energy_above_hull_meV_per_atom": 61}, "notes_on_the_results": {"notes": ["By their coarse meshes of k-points, the list's energies can be several meV off.", "The polarisation is averaged over about 0.1 eV, and is negative since it favours the minority spin.", "The crystal's relaxation moved far from the starting structure.", "This is the lowest state found from 45 collinear starts. The list's distances and energies, per Fe, are from rougher runs with fewer k-points, on the structure relaxed from parallel spins. With the two compared states relaxed and with the full k-points, the best other state lies 37 meV per Fe higher. The list leaves out further states, from +106 up."]}}